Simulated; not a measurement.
{"series": "A surface atom takes its neighbour's end group and leaves with two (the surface: Si₀.₅Ge₀.₅(100)-(2×1), with one X on each dimer atom; the site: atom 49, (*Ge)(*GeX)(*Si)SiX; the atom's end groups: X; the atom's bonds to the solid: 3; the group that moves: X)", "what_changes": "the halogen X", "about": "These values are gathered from the members' own records, and the series may have further members that aren't given here. A pair of members is compared in the methods that have both. The methods disagree on it if two put it in opposite orders, each by more than any stated margin, and it's otherwise too close to tell if one is within that margin. Signs are counted likewise. A percentage is null where the mean size is within the margin. Agreement between methods doesn't show that they're right.", "quantities": [{"quantity": "the reaction energy, in eV", "methods_and_checks": ["Plane-wave PAW DFT on slabs in the DFT code, with no zero-point terms. A learned potential proposed the structures, r²SCAN+rVV10 converged them, and any other method is a single point on those. Against seven measured activation energies of eliminations from silanes, halodisilanes and germanes in the gas, r²SCAN+rVV10 with zero-point terms was off by 0.18 eV on average (8%), and missed our mark on the changes between like reactions (0.28 eV off, or about 100% of their mean size). On those molecules ωB97M-V (7%) and CCSD(T) (5%) met our marks. Taking SiF₂, SiCl₂, GeCl₂ or GeBr₂ out of a whole dimer on a perfect (100) terrace needed about twice the energy that their measured desorption temperatures imply (2.1 eV or 93% more, for an assumed prefactor of 10¹⁴ per second), which missed our mark, so a real face probably loses them by another route. RPBE has no dispersion term, so can put a state that dispersion binds, as it does a large adsorbed molecule, far too high. The methods' agreement is therefore also counted without it."], "members": [{"member": "F", "note": "Its own record lists a doubt. It's to the lowest product found.", "r²SCAN+rVV10": 3.27, "HSE06-D3(BJ)": 3.27, "rev-vdW-DF2": 2.36, "RPBE": 1.98}, {"member": "Cl", "note": "Its own record lists a doubt. It's to the lowest product found.", "r²SCAN+rVV10": 4.48, "HSE06-D3(BJ)": 4.65, "rev-vdW-DF2": 3.58, "RPBE": 2.78}], "agreement": {"margin": 0.03, "all methods but RPBE": {"on_each_member's_sign": {"agree": 2, "disagree": 0}, "on_each_pair's_order": {"agree": 1, "disagree": 0}}, "all methods": {"on_each_member's_sign": {"agree": 2, "disagree": 0}, "on_each_pair's_order": {"agree": 1, "disagree": 0}}, "HSE06-D3(BJ) against r²SCAN+rVV10": {"on_each_member's_sign": {"agree": 2, "disagree": 0}, "on_each_pair's_order": {"agree": 1, "disagree": 0}, "mean_difference": 0.085, "mean_absolute_difference_as_percent_of_the_mean_size": 2.2, "mean_absolute_difference_in_changes_between_members_as_percent_of_their_mean_size": 14.0}, "rev-vdW-DF2 against r²SCAN+rVV10": {"on_each_member's_sign": {"agree": 2, "disagree": 0}, "on_each_pair's_order": {"agree": 1, "disagree": 0}, "mean_difference": -0.905, "mean_absolute_difference_as_percent_of_the_mean_size": 23.4, "mean_absolute_difference_in_changes_between_members_as_percent_of_their_mean_size": 0.8}, "RPBE against r²SCAN+rVV10": {"on_each_member's_sign": {"agree": 2, "disagree": 0}, "on_each_pair's_order": {"agree": 1, "disagree": 0}, "mean_difference": -1.5, "mean_absolute_difference_as_percent_of_the_mean_size": 38.6, "mean_absolute_difference_in_changes_between_members_as_percent_of_their_mean_size": 33.9}}}]}